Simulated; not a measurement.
{"formula": "SrCa2N2", "space_group": "P-3m1", "property": "phonon spectrum", "method": {"name": "harmonic phonons by finite displacements in r²SCAN", "program": "The DFT code for the forces and phonopy 4.13 for the interpolation, with our own scripts for the force constants and sums", "known_error": "In our tests of r²SCAN on insulators without moments, the highest optical frequency at Γ, without any longitudinal shift, was typically 1.3% from the measured one (91 crystals) and the entropy at 298 K 1.2% (62), with nine in ten within about 6 and 4%, but one soft polar mode was 30% too low."}, "notes": ["The force constants are from frozen waves at 8 distinct wavevectors, on a superlattice that is at least 13 Å across.", "The LO–TO splitting is from Born charges and ε∞ found by perturbation theory with r²SCAN.", "The optical frequencies at Γ are without the shift of the longitudinal modes.", "The sums over the modes are given whether or not the crystal survives to each temperature, and leave out anharmonicity and thermal expansion.", "An instability between the calculated wavevectors could be missed, as could a weak one to a uniform strain.", "The Debye temperature is that of a Debye spectrum with the same mean frequency, and can lie far from the usual one, which rests on the sound waves.", "The dispersion's lines are in the reciprocal axes of the conventional cell, and run from Γ up to the wave that doubles the primitive cell. A point with * is interpolated, which is least sure for the lowest branches, and can make a real mode imaginary. At ζ = 0 the longitudinal modes have their shift for that direction.", "The remaining notes are on the crystal's structure and ground state.", "The gap in r²SCAN is typically 20 to 30% too narrow, by our tests."], "structure": {"cell": {"a": 3.973, "c": 6.75}, "sites": [["Sr", "1a", 0, 0, 0], ["Ca", "2d", "1/3", "2/3", 0.3515], ["N", "2d", "1/3", "2/3", 0.7442]], "relaxed_in": "r²SCAN", "starting_structure": "a calculated one from the Alexandria database"}, "values": {"has_imaginary_modes": false, "highest_frequency_cm-1": 535, "optical_frequencies_at_gamma_cm-1": [88, 88, 171, 171, 180, 210, 231, 366, 366, 366, 366, 407], "highest_longitudinal_frequency_at_gamma_cm-1": 535, "frequencies_at_zone_boundary_cm-1": {"L": [34, 65, 115, 155, 170, 174, 224, 225, 226, 287, 328, 345, 347, 439, 466], "A": [61, 61, 94, 94, 105, 132, 156, 156, 243, 354, 354, 378, 378, 409, 429], "M": [74, 90, 92, 134, 171, 180, 228, 228, 277, 286, 297, 345, 348, 446, 465]}, "dispersion_cm-1": {"(ζ, 0, 0)": {"ζ = 0": [0, 0, 0, 88, 121, 171, 171, 180, 210, 231, 366, 366, 366, 407, 535], "ζ = 1/8*": [38, 39, 72, 89, 125, 174, 181, 185, 211, 235, 361, 366, 380, 396, 530], "ζ = 1/4": [61, 69, 103, 104, 154, 176, 188, 201, 220, 265, 354, 360, 360, 406, 514], "ζ = 3/8*": [71, 86, 96, 125, 172, 180, 206, 220, 252, 292, 316, 347, 352, 426, 489], "ζ = 1/2": [74, 90, 92, 134, 171, 180, 228, 228, 277, 286, 297, 345, 348, 446, 465]}, "(ζ, ζ, 0)": {"ζ = 0": [0, 0, 0, 88, 121, 171, 171, 180, 210, 231, 366, 366, 366, 407, 535], "ζ = 1/6*": [40, 87, 96, 133, 159, 178, 189, 215, 229, 270, 341, 358, 368, 405, 506], "ζ = 1/4": [53, 76, 88, 170, 173, 187, 218, 247, 269, 287, 294, 356, 373, 417, 470], "ζ = 1/3*": [57, 76, 76, 170, 170, 216, 244, 244, 277, 277, 290, 354, 394, 432, 432], "ζ = 1/2": [74, 90, 92, 134, 171, 180, 228, 228, 277, 286, 297, 345, 348, 446, 465]}, "(0, 0, ζ)": {"ζ = 0": [0, 0, 0, 88, 88, 171, 171, 210, 215, 366, 366, 366, 366, 407, 429], "ζ = 1/8*": [23, 23, 29, 88, 88, 169, 169, 194, 227, 361, 361, 371, 371, 407, 429], "ζ = 1/4*": [43, 43, 58, 89, 89, 165, 165, 173, 236, 357, 357, 375, 375, 408, 429], "ζ = 3/8*": [57, 57, 86, 92, 92, 149, 159, 159, 241, 355, 355, 377, 377, 409, 429], "ζ = 1/2": [61, 61, 94, 94, 105, 132, 156, 156, 243, 354, 354, 378, 378, 409, 429]}}, "density_of_states": {"bin_width_cm-1": 40, "percent_of_modes": [1, 10, 10, 7, 14, 12, 9, 7, 11, 6, 5, 6, 2, 0]}, "mean_frequency_cm-1": 240, "mean_frequency_by_element_cm-1": {"Sr": 104, "Ca": 218, "N": 329}, "debye_temperature_of_the_mean_frequency_K": 459, "widest_gap_cm-1": 0, "zero_point_energy_meV_per_atom": 44.5, "vibrational_free_energy_meV_per_atom": {"50 K": 44, "100 K": 41, "200 K": 27, "298 K": 3, "600 K": -111, "1000 K": -319}, "vibrational_entropy_J_per_K_mol_atoms": {"50 K": 2.8, "100 K": 8.4, "200 K": 19.2, "298 K": 27.4, "600 K": 43.6, "1000 K": 56.1}, "isochoric_heat_capacity_J_per_K_mol_atoms": {"50 K": 5.1, "100 K": 11.7, "200 K": 19.1, "298 K": 21.9, "600 K": 24.1, "1000 K": 24.6}, "isochoric_specific_heat_at_298_K_J_per_g_K": 0.559, "mean_on_site_force_constant_N_per_m": {"Sr": 77, "Ca": 131, "N": 99}, "rms_displacement_along_one_axis_at_298_K_Å": {"Sr": 0.125, "Ca": 0.1, "N": 0.107}, "rms_displacement_along_one_axis_at_0_K_Å": {"Sr": 0.049, "Ca": 0.05, "N": 0.066}, "rms_displacement_by_axis_at_298_K_Å": {"Sr": {"c": 0.112, "perpendicular to c": 0.131}, "Ca": {"c": 0.106, "perpendicular to c": 0.097}, "N": {"c": 0.115, "perpendicular to c": 0.103}}}, "ground_state": {"method": "r²SCAN", "program": "dft", "energy_above_hull_meV_per_atom": 37, "magnetic_order": "none"}, "notes_on_the_results": {"notes": ["The zone's boundary is listed only where a wave doubles the cell. The softest mode there has 70% of its kinetic energy on Sr and 23% on Ca, and moves the atoms mostly perpendicular to c. Sr moves furthest.", "The spectrum has no gap wider than 6 cm⁻¹."]}, "run_times": {"this_property": ["r²SCAN single point, 23 runs: from 9 s (5 atoms, 288 k-points) to 29 s (10 atoms, 144 k-points) on 4 vCPUs (AMD EPYC), summing to 8.8 min.", "r²SCAN single point, 18 runs (20 atoms, 72 k-points): 13 to 20 s each on 16 vCPUs, summing to 4.7 min.", "r²SCAN DFPT permittivity and Born charges with their ground state (5 atoms, 196 k-points, further k-points of its own for the field's response): 18 s on 4 vCPUs (AMD EPYC).", "phonopy, phonon spectrum and thermal properties from given force constants (5 atoms): 2 s on 4 vCPUs (AMD EPYC).", "phonopy, phonon density of states from given force constants (5 atoms): 1 s on 4 vCPUs (AMD EPYC).", "phonopy, phonon dispersion from given force constants (5 atoms): 1 s on 4 vCPUs (AMD EPYC).", "Together these used 1.9 vCPU-hours."]}}